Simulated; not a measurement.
{"formula": "PdGeS3", "space_group": "C2/m", "property": "point defect", "of": {"defect": "interstitial H"}, "method": {"name": "HSE06 supercell at one k-point, with the atoms held where r²SCAN+rVV10 left them after a search in PBEsol, and corrected for its size", "program": "VASP 6.6.1, with our DFT code for the band gap and the permittivities, and pydefect 0.10.1 for the correction", "known_error": "This sort of defect wasn't checked systematically, but donors' levels deeper than 0.1 eV were 0.3 eV from measured ones on average, and anion vacancies' 0.5 eV."}, "notes": ["Charges from +1 to −1 were calculated, in a supercell of 50 atoms whose images lie 9.9 Å apart. There, at one mean-value k-point, away from Γ, VASP relaxed twelve defect structures with PBEsol, and then, with r²SCAN+rVV10, the best at each charge that the defect held. A relaxation stops, often at its first step in the second functional, once it is predicted to gain under 4 meV more in the first or 8 meV in the second, and that gain is counted. One that runs out of steps may have up to 50 meV left. The size correction (after Kumagai and Oba) uses a static permittivity of 5.9 to 11.2 by axis.", "Only its likeliest places were calculated, so a lower one may have been missed. Only the nearest neighbours are listed, so longer bonds may be left out.", "The remaining notes are on the crystal's structure and ground state.", "The gap in r²SCAN+rVV10 is typically 20 to 30% too narrow, by our tests."], "structure": {"cell": {"a": 14.185, "b": 3.462, "c": 9.102, "beta": 106.76}, "sites": [["Pd", "4i", 0.1137, 0, 0.4724], ["Ge", "4i", 0.4145, 0, 0.1917], ["S", "4i", 0.1289, 0, 0.9679], ["S", "4i", 0.3227, 0, 0.3543], ["S", "4i", 0.4221, 0, 0.7073]], "relaxed_in": "r²SCAN+rVV10", "starting_structure": "a calculated one from the Materials Project"}, "values": {"host_band_gap_eV": 2.23, "stable_charges": [1, -1], "transition_levels": [{"charges": "+1/-1", "above_valence_band_eV": 1.94, "below_conduction_band_eV": 0.28}]}, "ground_state": {"method": "r²SCAN+rVV10", "program": "our DFT code", "energy_above_hull_meV_per_atom": 0, "magnetic_order": "none"}, "notes_on_the_results": {"notes": ["VASP then ran HSE06 on three of the defect's structures and on the perfect cell, with the atoms held. Those are the states that were stable in r²SCAN or might become so, and the hybrid hasn't tested any other charge. The valence-band top is the perfect cell's highest level, moved by r²SCAN's step from its k-point to the true top, and the gap of 2.2 eV is HSE06's by our DFT code.", "As the Fermi level rises through the gap, the defect's charge goes from +1 to −1. (+1/−1) lies 1.94 eV above the valence-band top and 0.28 eV below the conduction-band bottom. It takes more than one electron at once (negative U), and there the charge 0 lies 0.17 eV higher by a hydrogen-like estimate.", "Counting from the valence-band top, the study from r²SCAN+rVV10's energies, in the same gap, has (+1/−1) at 1.89 eV.", "At a charge of +1, it has 1 S at 1.41 Å. At a charge of −1, it has 1 S at 1.37 Å."]}, "run_times": {"this_property": ["Our DFT code, r²SCAN single point, 2 runs (10 atoms): 12 s (60 k-points) and 22 s (225 k-points) on 4 vCPUs (AMD EPYC).", "Our DFT code, r²SCAN single point with band energies (10 atoms, 60 k-points, bands at 104 k-points): 7 s on 16 vCPUs (AMD EPYC).", "Our DFT code, r²SCAN single point with band energies, 3 runs (10 atoms): from 9 s (96 k-points, bands at 4 k-points) to 12 s (60 k-points, bands at 52 k-points) on 4 vCPUs (AMD EPYC), summing to 33 s.", "Our DFT code, HSE06 single point with band energies (10 atoms, 81 k-points, bands at 5 k-points): 1.8 min on 16 vCPUs (AMD EPYC).", "Our DFT code, r²SCAN DFPT Γ-point phonons, permittivity and Born charges with their ground state (10 atoms, 81 k-points, 192-point k-mesh for the density and further k-points of its own for the field's response): 65 s on 16 vCPUs (AMD EPYC).", "pydefect, finite-size charge corrections, 18 runs: 2 to 5 s each on 4 vCPUs, summing to 55 s.", "Its runs, timed or not, include those on the perfect crystal, and the semilocal search for the defect's structures."]}}